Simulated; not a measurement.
{"formula": "AgV(SO4)2", "space_group": "R-3", "property": "infrared spectrum", "method": {"name": "r²SCAN+U (U = 1 eV on V), from the harmonic vibrations at Γ and the Born charges, with those charges from Berry phases, and with the electronic permittivity in HSE06", "program": "dft", "known_error": "In our tests of r²SCAN on 200 measured infrared and Raman lines of 41 crystals, half of the frequencies were within 1.6% and nine in ten within 7%, soft ones worst, but no intensity was compared with a measurement; none of those tests was on a magnet."}, "notes": ["In our tests HSE06's electronic permittivity was 5% below the measured one in MnO, and 7 to 25% below PBEsol+U's in four oxides.", "By symmetry, the optical modes are 5Ag + 5Eg, seen in Raman spectra alone; and 6Au + 6Eu, seen in infrared spectra alone.", "Only a few kinds of bond are examined in naming a mode's motion, so it may also stretch others.", "The lines are at their harmonic, transverse frequencies. Stability away from Γ wasn't calculated. Intensities are areas, averaged over directions and for a mole of the formula as it's written. A relative one has the largest as 100, and is null where symmetry forbids the line. Brackets give the direction of the field that is absorbed. Only the main shares of the kinetic energy are given.", "The remaining notes are on the crystal's structure and ground state.", "In our tests on oxides, the gap in r²SCAN with a U missed measured ones by 0.5 eV on average, and was about as often too wide as too narrow.", "r²SCAN+U can choose the wrong magnetic order, or give one to a crystal that really has none."], "caution": "The crystal's structure or ground state is in some doubt; see the notes after the results.", "structure": {"cell": {"a": 4.747, "c": 21.765}, "sites": [["Ag", "3a", 0, 0, 0], ["V", "3b", 0, 0, 0.5], ["S", "6c", 0, 0, 0.2451], ["O", "6c", 0, 0, 0.3118], ["O", "18f", 0.0215, 0.305, 0.2216]], "relaxed_in": "r²SCAN+U (U = 1 eV on V)", "starting_structure": "a calculated one from the Alexandria database"}, "values": {"infrared_active_lines": 12, "strongest_line_cm-1": 1015, "its_intensity_km_per_mol": 5199, "total_intensity_km_per_mol": 10040, "highest_polar_longitudinal_frequency_cm-1": 1267, "lines": [{"frequency_cm-1": 39, "symmetry": "Eu (⊥ c)", "relative_intensity": 1, "raman_active": false, "kinetic_energy": "Ag 68%, O 18%"}, {"frequency_cm-1": 55, "symmetry": "Au (∥ c)", "relative_intensity": 0, "raman_active": false, "kinetic_energy": "Ag 69%, O 19%"}, {"frequency_cm-1": 121, "symmetry": "Eu (⊥ c)", "relative_intensity": 0, "raman_active": false, "kinetic_energy": "O 96%", "motion": "turns SO₄ groups"}, {"frequency_cm-1": 143, "symmetry": "Eg", "relative_intensity": null, "raman_active": true, "kinetic_energy": "O 84%, S 16%"}, {"frequency_cm-1": 187, "symmetry": "Eg", "relative_intensity": null, "raman_active": true, "kinetic_energy": "O 86%"}, {"frequency_cm-1": 212, "symmetry": "Ag", "relative_intensity": null, "raman_active": true, "kinetic_energy": "O 68%, S 32%", "motion": "shifts SO₄ groups"}, {"frequency_cm-1": 251, "symmetry": "Au (∥ c)", "relative_intensity": 1, "raman_active": false, "kinetic_energy": "O 73%, V 26%", "motion": "turns SO₄ groups"}, {"frequency_cm-1": 304, "symmetry": "Eu (⊥ c)", "relative_intensity": 23, "raman_active": false, "kinetic_energy": "V 65%, O 32%"}, {"frequency_cm-1": 347, "symmetry": "Ag", "relative_intensity": null, "raman_active": true, "kinetic_energy": "O 93%", "motion": "turns SO₄ groups"}, {"frequency_cm-1": 420, "symmetry": "Au (∥ c)", "relative_intensity": 6, "raman_active": false, "kinetic_energy": "V 55%, O 40%", "motion": "stretches V–O"}, {"frequency_cm-1": 460, "symmetry": "Eu (⊥ c)", "relative_intensity": 4, "raman_active": false, "kinetic_energy": "O 90%", "motion": "bends SO₄ groups"}, {"frequency_cm-1": 468, "symmetry": "Eg", "relative_intensity": null, "raman_active": true, "kinetic_energy": "O 98%", "motion": "bends SO₄ groups"}, {"frequency_cm-1": 570, "symmetry": "Au (∥ c)", "relative_intensity": 6, "raman_active": false, "kinetic_energy": "O 76%, S 24%", "motion": "bends SO₄ groups"}, {"frequency_cm-1": 588, "symmetry": "Ag", "relative_intensity": null, "raman_active": true, "kinetic_energy": "O 84%, S 16%", "motion": "bends SO₄ groups"}, {"frequency_cm-1": 636, "symmetry": "Eg", "relative_intensity": null, "raman_active": true, "kinetic_energy": "O 73%, S 27%", "motion": "bends SO₄ groups"}, {"frequency_cm-1": 647, "symmetry": "Eu (⊥ c)", "relative_intensity": 9, "raman_active": false, "kinetic_energy": "O 70%, S 26%", "motion": "bends SO₄ groups"}, {"frequency_cm-1": 991, "symmetry": "Eg", "relative_intensity": null, "raman_active": true, "kinetic_energy": "O 59%, S 41%", "motion": "stretches S–O antisymmetrically"}, {"frequency_cm-1": 996, "symmetry": "Au (∥ c)", "relative_intensity": 9, "raman_active": false, "kinetic_energy": "O 97%", "motion": "stretches S–O symmetrically"}, {"frequency_cm-1": 1015, "symmetry": "Eu (⊥ c)", "relative_intensity": 100, "raman_active": false, "kinetic_energy": "O 59%, S 41%", "motion": "stretches S–O antisymmetrically"}, {"frequency_cm-1": 1016, "symmetry": "Ag", "relative_intensity": null, "raman_active": true, "kinetic_energy": "O 100%", "motion": "stretches S–O symmetrically"}, {"frequency_cm-1": 1172, "symmetry": "Au (∥ c)", "relative_intensity": 33, "raman_active": false, "kinetic_energy": "O 59%, S 41%", "motion": "stretches S–O antisymmetrically"}, {"frequency_cm-1": 1258, "symmetry": "Ag", "relative_intensity": null, "raman_active": true, "kinetic_energy": "O 56%, S 44%", "motion": "stretches S–O antisymmetrically"}]}, "ground_state": {"method": "r²SCAN+U", "program": "dft", "energy_above_hull_meV_per_atom": 7, "magnetic_order": "ferromagnetic", "kind_of_order_is_decided_in_this_method": false}, "notes_on_the_results": {"notes": ["The Born charges, as means over directions and each element's atoms, are 1.51 for Ag, 4.00 for V, 4.19 for S and −1.74 for O. A line's dipole needn't follow from the mean Born charges, since their principal values run from −3.29 to −0.93 for O.", "The remaining notes are on the crystal's structure and ground state.", "The crystal lies 7 meV per atom above another structure of this formula, one from the Materials Project in space group C2/m.", "The magnetic order is undecided, since the lowest states are too close to rank with confidence."]}, "run_times": {"this_property": ["r²SCAN+U finite-difference Γ-point phonons with their ground state (12 atoms, 108 k-points, spin-polarised): 3.3 min on 16 vCPUs (Intel Xeon).", "r²SCAN+U single point with Berry-phase polarisation (12 atoms, 6×6×6 k-mesh, spin-polarised): 18 s on 4 vCPUs (Intel Xeon).", "r²SCAN+U single point with Berry-phase polarisation, 12 runs (12 atoms, 6×6×6 k-mesh, spin-polarised): 12 to 54 s each on 16 vCPUs, summing to 5.5 min.", "HSE06 single point (12 atoms, 32 k-points, spin-polarised): 82 s on 16 vCPUs (Intel Xeon).", "HSE06 DFPT permittivity and Born charges with their ground state (12 atoms, 32 k-points, further k-points of its own for the field's response, spin-polarised): 5.6 min on 16 vCPUs (Intel Xeon).", "Together these used 4.2 vCPU-hours."]}}